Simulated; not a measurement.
{"formula": "VFe2Ni", "space_group": "R-3m", "property": "orbital make-up of the electronic states", "method": {"name": "r²SCAN, with Löwdin's projections of the states", "program": "our DFT code", "known_error": "In our tests on 61 crystals, our DFT code and VASP agreed within 0.05 eV on a centre and 1 point on a share nine times in ten, but another choice of orbitals often changes a share by 10 to 60% of itself, and typically moves a centre by 0.1 eV, or by 0.3 for an early metal's d and 0.7 for a metal's p."}, "notes": ["Our DFT code projects the states on free atoms' orbitals, made orthogonal by Löwdin's method, and our own script averages over energy, so counts and shares are approximate.", "A shell's centre is the mean energy of the middle 80% of its filled states, over all its element's atoms, and its marks are the means around their 10% and 90% points. Its count includes its share of the bonds, so a formally empty shell has one too.", "Energies are from the Fermi level, and states are counted down to −12 eV, or −17 for V 3d. A shell may have gaps between its marks, so its centre is a mean and needn't be a level. Weight in a distant band can pull a mark far out, and the centre too.", "Densities of states are of both spins, and are converged to about 5%, except beside narrow peaks and in dips. Those at the Fermi level are averaged over about 0.1 eV, so beside a steep edge they take in its tail.", "The rest of the states lies in shells that aren't named, such as most elements' outer s, or in no orbital, as between the atoms. Most metals' empty p shells aren't projected on, so their neighbours' counts and shares take in part of that weight.", "The remaining notes are on the crystal's structure and ground state.", "r²SCAN puts the magnetic metals Cr, Fe and Co too low in energy beside many of their compounds, so one that has been made can seem unstable, most of all where that element is among its competing phases.", "r²SCAN can give a metal moments that are too large, or that the real one lacks, and can choose the wrong order."], "caution": "The crystal's structure or ground state is in some doubt; see the notes after the results.", "structure": {"cell": {"a": 5.048, "c": 19.135}, "sites": [["V", "3a", 0, 0, 0], ["V", "6c", 0, 0, 0.2257], ["Fe", "18h", 0.1646, 0.8354, 0.5567], ["Ni", "9e", 0.5, 0, 0]], "relaxed_in": "r²SCAN", "starting_structure": "a guess, made by putting other elements into another crystal's structure, and relaxing or resizing it with learned potentials"}, "values": {"filled_shells": {"V 3d": {"electrons_per_atom": 3.9, "centre_eV": -2.46, "lower_mark_eV": -4.5, "upper_mark_eV": -0.6}, "Fe 3d": {"electrons_per_atom": 6.8, "centre_eV": -2.78, "lower_mark_eV": -4.6, "upper_mark_eV": -0.8}, "Ni 3d": {"electrons_per_atom": 8.8, "centre_eV": -2.4, "lower_mark_eV": -4.1, "upper_mark_eV": -1.0}}, "states_at_the_fermi_level_per_eV_per_atom": 0.59, "mean_states_per_eV_per_atom_in_ranges_from_the_fermi_level": {"−1.5 to 0 eV": 1.08, "−0.3 to 0 eV": 0.66, "0 to 0.3 eV": 0.73, "0 to 1.5 eV": 1.09}, "shares_at_the_fermi_level_percent": {"Fe 3d": 44, "V 3d": 22, "Ni 3d": 20, "the rest": 14}, "states_at_the_fermi_level_per_eV_per_atom_of_its_element": {"V 3d": 0.52, "Fe 3d": 0.52, "Ni 3d": 0.48}}, "ground_state": {"method": "r²SCAN", "program": "our DFT code", "energy_above_hull_meV_per_atom": 117, "magnetic_order": "ferrimagnetic"}, "notes_on_the_results": {"notes": ["Within 1.5 eV of the Fermi level the density of states, per eV and atom and averaged over about 0.1 eV, is highest (1.61) at +1.20 eV. Within 1.5 eV of the Fermi level it is lowest (0.59) at −0.05 eV.", "The remaining notes are on the crystal's structure and ground state.", "Another structure of this formula, one from Alexandria in space group P4/mmm, lies 62 meV per atom below the crystal."]}, "run_times": {"this_property": ["Our DFT code, r²SCAN single point with density of states (12 atoms, 8×8×8 k-mesh, 16×16×16 k-mesh for the density of states, spin-polarised): 2.2 min on 16 vCPUs (Intel Xeon)."]}}